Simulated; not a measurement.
{"formula": "PrHo3S6", "space_group": "P2_1/m", "property": "surface energy and band edges", "of": {"face": "(1 0 0)", "terminations": ["S, with Ho at 0.56 Å beneath it as cut", "S, with Ho at 0.38 Å and S at 0.82 Å beneath it as cut"]}, "method": {"name": "r²SCAN on a slab, with HSE06 for the band edges that are marked so", "program": "our DFT code", "known_error": "In our tests on ten faces, ionisation energies were on average 0.4 eV off in HSE06 and 0.8 in r²SCAN, and up to 1.1 and 1.7 too low (MgO), and seven faces' affinities 0.3 and 0.4 eV off on average, and up to 0.9 and 1.2; the surface energy is untested."}, "notes": ["The cut breaks 8.9 Ho–S (2.70 to 2.91 Å) and 4.4 Pr–S (3.04 Å) bonds per nm², for the two new faces together.", "The slab's two sides differ, so its energy and stress are their means, and any pair of numbers is in the order of the terminations.", "The slab is bare and stoichiometric. A learned potential (PET-OMat) chose its cut and starting positions, from which r²SCAN relaxed it, with its middle held. A reconstruction may have been missed.", "The remaining notes are on the crystal's structure and ground state.", "Pr and Ho are calculated as trivalent, with their 4f electrons held in the core, so those moments and levels are left out. Their PAW files are pslibrary's, regenerated with an added f projector that was set by agreement with VASP.", "The gap in r²SCAN is typically 20 to 30% too narrow, by our tests."], "structure": {"cell": {"a": 11.043, "b": 3.979, "c": 11.321, "beta": 108.8}, "sites": [["Pr", "2e", 0.0497, 0.25, 0.1954], ["Ho", "2e", 0.1615, 0.25, 0.5871], ["Ho", "2e", 0.4421, 0.25, 0.3328], ["Ho", "2e", 0.6797, 0.25, 0.0019], ["S", "2e", 0.1195, 0.25, 0.9635], ["S", "2e", 0.3943, 0.25, 0.558], ["S", "2e", 0.4778, 0.25, 0.1115], ["S", "2e", 0.7332, 0.25, 0.7715], ["S", "2e", 0.8024, 0.25, 0.2514], ["S", "2e", 0.918, 0.25, 0.5928]], "relaxed_in": "r²SCAN", "starting_structure": "a calculated one from the Materials Project", "slab": {"atoms": 40, "thickness_A": 20.9, "surface_cell": {"a": 3.98, "b": 11.32, "gamma": 90.0}}}, "values": {"mean_surface_energy_J_per_m2": 0.84, "ionisation_energy_eV": [5.33, 5.46], "electron_affinity_eV": [4.02, 4.14], "ionisation_energy_hse06_eV": [5.67, 5.79], "electron_affinity_hse06_eV": [3.88, 4.0], "mean_tensile_surface_stress_averaged_over_directions_N_per_m": 0.1, "outer_atoms_move_out_from_slab_middle_A": [{"S": 0.01}, {"S": 0.17}]}, "ground_state": {"method": "r²SCAN", "program": "our DFT code", "energy_above_hull_meV_per_atom": 0, "magnetic_order_without_4f_moments": "none"}, "notes_on_the_results": {"notes": ["The band edges leave out the 4f levels of Pr and Ho, which may really lie in the gap and set the ionisation energy or the affinity."]}, "run_times": {"this_property": ["The learned potential PET-OMat, first guess at the structure, which DFT may not use (20 atoms): 8 s on 4 vCPUs (Intel Xeon).", "The learned potential PET-OMat, screening and relaxations of candidate slabs, 3 runs (at most 128 atoms): from 46 s (1 face) to 5.3 min (13 faces) on 16 vCPUs, summing to 7.5 min.", "Our DFT code, r²SCAN relaxation in a fixed cell, 6 runs (cell with vacuum): from 21 s (20 atoms, 10 k-points, 5 steps) to 5.4 min (100 atoms, 5 k-points, 7 steps) on 16 vCPUs, summing to 8.5 min.", "Our DFT code, r²SCAN single point, 7 runs: from 23 s (60 atoms, 5 k-points, cell with vacuum) to 1.9 min (100 atoms, 8 k-points, cell with vacuum) on 16 vCPUs (Intel Xeon), summing to 4.7 min.", "Our DFT code, r²SCAN single point, 7 runs (20 atoms): from 26 s to 72 s (both of those: 12 k-points, cell with vacuum) on 4 vCPUs (Intel Xeon), summing to 5.4 min.", "Our DFT code, r²SCAN single point with band energies, 3 runs (cell with vacuum): from 54 s (40 atoms, 12 k-points, bands at 21 k-points) to 7.5 min (100 atoms, 8 k-points, bands at 15 k-points) on 16 vCPUs (Intel Xeon), summing to 9.7 min.", "Our DFT code, r²SCAN single point with band energies, 2 runs (20 atoms, bands at 1 k-point): 25 s (18 k-points) and 45 s (36 k-points) on 4 vCPUs (Intel Xeon).", "Our DFT code, HSE06 single point, 2 runs: 19 min (20 atoms, 36 k-points) and 64 min (60 atoms, 5 k-points, cell with vacuum) on 32 vCPUs (Intel Xeon).", "Our DFT code, HSE06 single point, 2 runs (20 atoms, 8 k-points, cell with vacuum): 3.3 to 3.7 min each on 16 vCPUs (Intel Xeon).", "Together these used 55 vCPU-hours.", "These runs were for 3 cuts of its faces together."]}}